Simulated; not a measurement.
{"formula": "CaCrO4", "space_group": "I4_1/amd", "property": "band gap under pressure", "method": {"name": "r²SCAN, from cells of slightly less and more volume with the shape and atoms relaxed, at 0 K", "program": "dft", "known_error": "In our tests of r²SCAN on nine mostly stiff crystals without moments, the gap's dE/d ln V was on average 1.0 eV from the measured one and its dE/dP 7 meV per GPa, though a soft crystal's error per GPa can be many times that."}, "notes": ["The remaining notes are on the crystal's structure and ground state.", "In a chromate or an alkali metal's vanadate, the gap in r²SCAN can be too wide, as four were by 15 to 23% in our tests."], "caution": "Some of these results are doubtful; see the notes after them.", "structure": {"origin_choice": 2, "cell": {"a": 7.23, "c": 6.254}, "sites": [["Ca", "4a", 0, 0.75, 0.125], ["Cr", "4b", 0, 0.25, 0.375], ["O", "16h", 0, 0.0702, 0.2154]], "relaxed_in": "r²SCAN", "starting_structure": "a measured one from the Crystallography Open Database"}, "values": {"gap_slope_with_pressure_meV_per_GPa": -7.8, "gap_slope_with_log_volume_eV": 0.61, "least_direct_gap_slope_with_log_volume_eV": 0.61, "hydrostatic_bulk_modulus_GPa": 78.4}, "measured": ["The measured bulk modulus is 103.7 GPa, at room temperature, by x-ray diffraction under pressure, on a powder (Long et al., Journal of Physics: Condensed Matter, 2006).", "Crystals usually soften as they warm, so a modulus that is measured at room temperature tends to lie below the true one at 0 K."], "ground_state": {"method": "r²SCAN", "program": "dft", "energy_above_hull_meV_per_atom": 0, "band_gap_eV": 2.6, "magnetic_order": "none"}, "notes_on_the_results": {"notes": ["With 2% less and more volume (steps of 0.02 in ln V), and the shape and atoms relaxed, the pressure changes by +1.66 and −1.47 GPa, which is a bulk modulus of 78.4 GPa. Each 1% of volume changes a by 0.40% and c by 0.21%.", "The r²SCAN gap changes by −12 meV when squeezed and by +13 meV when stretched, so dE/d ln V is 0.61 eV and dE/dP is −7.8 meV per GPa.", "The gap stays direct, so the least direct gap has nearly the same slope.", "A slope of under 1 eV in the volume is within the method's error, so even its sign is unsure."]}, "run_times": {"this_property": ["r²SCAN relaxation in a fixed cell, 5 runs (12 atoms, 256 k-points): from 7 s (1 step) to 14 s (4 steps) on 16 vCPUs, summing to 46 s.", "r²SCAN single point with band energies, 3 runs (12 atoms, 4×4×4 k-mesh, bands at 38 k-points): 4 s each on 4 vCPUs (AMD EPYC), summing to 12 s.", "Together these used 13 vCPU-minutes."]}}